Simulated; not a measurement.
{"formula": "Na4PbCl6", "space_group": "Cmcm", "property": "electric field gradients and quadrupole couplings", "method": {"name": "r²SCAN", "program": "dft", "known_error": "In our tests on 74 crystals, 83 quadrupole couplings of various elements lay typically 10% from the measured ones, and within 25% four times in five, though small ones can be far off."}, "notes": ["The gradients are for atoms at rest. Vzz is the tensor's principal value of largest size. A coupling is the size of eQVzz/h, for the isotope's tabulated quadrupole moment Q (Stone, IAEA, INDC(NDS)-0833, 2021). A site's number counts its element's sites in the structure's order.", "Spin–orbit coupling is left out, which can move the gradients at and beside Pb. In our tests it moved some heavy elements' by next to nothing, and Bi's in Bi₂Se₃ by over half.", "We haven't compared a gradient at Pb with measurement, so the known error doesn't cover it.", "The remaining notes are on the crystal's structure and ground state.", "Without spin–orbit coupling, the gap in r²SCAN of a halide of Tl or Pb is typically about 10% too narrow.", "With spin–orbit coupling a gap in r²SCAN is usually too narrow, so it needn't be nearer the real one than the gap without."], "caution": "Some of these results are doubtful; see the notes after them.", "structure": {"cell": {"a": 3.98, "b": 13.091, "c": 20.036}, "sites": [["Na", "8f", 0, 0.0946, 0.125], ["Na", "8f", 0, 0.3605, 0.0397], ["Pb", "4c", 0, 0.8424, 0.25], ["Cl", "4a", 0, 0, 0], ["Cl", "4c", 0, 0.1838, 0.25], ["Cl", "8f", 0, 0.2704, 0.5874], ["Cl", "8f", 0, 0.4506, 0.1633]], "relaxed_in": "r²SCAN", "starting_structure": "a calculated one from the Alexandria database"}, "values": {"sites": {"Na1": {"Vzz_1e21_V_per_m2": -0.141, "asymmetry": 0.96, "isotope": "23Na", "quadrupole_coupling_size_MHz": 0.355, "highest_NQR_line_MHz": 0.203}, "Na2": {"Vzz_1e21_V_per_m2": -0.131, "asymmetry": 0.45, "isotope": "23Na", "quadrupole_coupling_size_MHz": 0.328, "highest_NQR_line_MHz": 0.17}, "Pb": {"Vzz_1e21_V_per_m2": 15.0, "asymmetry": 0.62}, "Cl1": {"Vzz_1e21_V_per_m2": -0.56, "asymmetry": 0.92, "Vzz_axis": "at 58° to its shortest bond (to Na)", "isotope": "35Cl", "quadrupole_coupling_size_MHz": 1.11, "highest_NQR_line_MHz": 0.631}, "Cl2": {"Vzz_1e21_V_per_m2": -4.11, "asymmetry": 0.44, "Vzz_axis": "along c", "isotope": "35Cl", "quadrupole_coupling_size_MHz": 8.11, "highest_NQR_line_MHz": 4.18}, "Cl3": {"Vzz_1e21_V_per_m2": 0.75, "asymmetry": 0.27, "Vzz_axis": "at 82° to its shortest bond (to Na)", "isotope": "35Cl", "quadrupole_coupling_size_MHz": 1.47, "highest_NQR_line_MHz": 0.746}, "Cl4": {"Vzz_1e21_V_per_m2": -5.51, "asymmetry": 0.02, "Vzz_axis": "at 18° to its shortest bond (to Na)", "isotope": "35Cl", "quadrupole_coupling_size_MHz": 10.9, "highest_NQR_line_MHz": 5.44}}}, "ground_state": {"method": "r²SCAN", "program": "dft", "energy_above_hull_meV_per_atom": 12, "magnetic_order": "none"}, "notes_on_the_results": {"notes": ["By Löwdin's projections, Cl2's p orbital along the axis of Vzz holds 1.92 electrons, and the two across it 1.82 each on average; Cl3's p orbital along the axis of Vzz holds 1.91 electrons, and the two across it 1.93 each on average; Cl4's p orbital along the axis of Vzz holds 1.94 electrons, and the two across it 1.84 each on average. These counts move charge from anions to cations, so they compare only between sites with like neighbours, and to about 0.03 electron. In our tests an imbalance of under 0.2 electron followed the gradient poorly.", "Where the asymmetry is near 1, Vzz's sign and axis say little."]}, "run_times": {"this_property": ["r²SCAN single point with electric field gradients (22 atoms, 80 k-points): 8 s on 16 vCPUs (AMD EPYC).", "r²SCAN single point (22 atoms, 80 k-points): 19 s on 16 vCPUs (Intel Xeon).", "Together these used 7.2 vCPU-minutes."]}}